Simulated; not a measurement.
{"formula": "Sc4ZrNi", "space_group": "P4/mmm", "property": "optical response and colour of a metal", "method": {"name": "r²SCAN", "program": "dft", "known_error": "In our tests on 21 metals, its reflectance near 633 nm missed the measured one by 4 percentage points in the median, but by 19 to 28 in copper, TiN and AuAl₂, and in an earlier test by 38 in VN."}, "notes": ["The spectrum is that of independent particles, without local fields or spin–orbit coupling. The free electrons' damping isn't calculated, but taken as 0.1 eV. The transitions between bands are smeared by 0.1 eV, and their lifetimes, which would smooth peaks and dips, are left out.", "A reflectance is a flat surface's at normal incidence, and the colour is that of its mirror reflection in daylight. They and ε are means over polarisations. The film is free-standing and has that mean ε, and the sunlight is AM1.5G. The sphere is far smaller than the wavelength, and a value for a range is a mean over photon energy. The dip is the lowest clear local minimum from 390 to 750 nm, and its place is only rough.", "The lowest plasmon is taken as the first energy at which ε₁ rises through zero with an ε₂ under 2, or under 5 if that zero is sharp. The strongest peak of energy loss can lie far higher. Over 8 eV ε₁ often grazes zero, so the plasmon can be many eV wide, and another zero could have counted. Its energy hasn't been tested against measurement."], "values": {"unscreened_plasma_energy_of_free_electrons_eV": 3.41, "least_unscreened_plasma_energy_over_polarisations_eV": 2.98, "polarisation_of_plasmon_and_onset": "across c", "lowest_plasmon_eV": 13.62, "interband_onset_eV": null, "reflectance_percent": {"450 nm": 44, "550 nm": 46, "633 nm": 53, "650 nm": 55}, "permittivity_at_633_nm": {"ε1": -3.4, "ε2": 12}, "dip_in_reflectance": {"wavelength_nm": 420, "reflectance_percent": 43}, "interband_ε2": {"0.5 eV": 67, "0.75 eV": 51, "1 eV": 37, "1.25 eV": 23, "1.5 eV": 17, "2 eV": 11, "3 eV": 11, "5 eV": 6.6}, "plasmonic_quality_−ε1/ε2_at_633_nm": 0.29, "colour_CIELAB": {"L*": 74, "a*": 2, "b*": 4, "C*": 4}, "sunlight_absorbed_by_an_opaque_piece_percent": 42, "daylight_through_a_10_nm_film_percent": 36, "width_of_hyperbolic_range_eV": 0.0, "absorption_of_a_small_sphere_in_water_um2_per_um3": {"400 to 700 nm": 21, "700 to 1350 nm": 6.3}, "mean_interband_ε2_from_800_to_2500_nm": 37}, "structure": {"cell": {"a": 3.169, "c": 12.979}, "sites": [["Sc", "2g", 0, 0, 0.3826], ["Sc", "2h", 0.5, 0.5, 0.1767], ["Zr", "1a", 0, 0, 0], ["Ni", "1d", 0.5, 0.5, 0.5]], "relaxed_in": "r²SCAN", "starting_structure": "a calculated one from the Alexandria database"}, "ground_state": {"method": "r²SCAN", "program": "dft", "energy_above_hull_meV_per_atom": 70, "magnetic_order": "none"}, "notes_on_the_results": {"notes": ["The free electrons' plasma energy is 3.41 eV (3.6 across c and 3.0 along c). The plasmon is given for light polarised across c, where the crystal conducts best. That polarisation's ε₁ first rises through zero at 2.41 eV, but with an ε₂ of 11 that is too damped to count as a plasmon. The lowest zero that is sharp, or has little loss, is the plasmon at 13.62 eV.", "Up to 8 eV, the mean ε₂ of the transitions between bands has a local peak of 4.3 at 6.6 eV. For light polarised across c, the ε₂ of the transitions between bands is already over 1 at 0.3 eV, the lowest energy that is looked at, so no onset is given. A clear window, in which it stays under 1 just above the plasmon, is looked for only where the plasmon lies under 5 eV.", "At 633 nm, depending on the polarisation, it reflects 51% across c and 57% along c, a contrast of 6 points.", "The absorption of a small sphere of it in water has no strong, clear peak between 0.5 and 5 eV, but rises to 82 μm² per μm³ by 5 eV. The sphere's plasmon needs ε₁ near −3.5 and a small ε₂.", "From 2.42 eV to 3.17 eV, ε₁ is negative for one polarisation and positive for another, and that is the widest of several such stretches. But to count as hyperbolic it has to be larger in size than ε₂ in both, and no such range is 0.05 eV wide. Within that stretch it comes nearest at 2.90 eV, where ε is 1.9 + 12i across c and −1.3 + 8.2i along c."]}, "run_times": {"this_property": ["r²SCAN single point with independent-particle optics (6 atoms, 484 k-points, 242-point k-mesh for the optics, 107 bands, k·p interpolation between the k-points): 57 s on 4 vCPUs (AMD EPYC)."]}}